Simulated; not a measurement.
{"series": "Loss of an alkene from OtBu in Ga(OtBu)Z2, in the gas", "what_changes": "the ligand Z, which stays", "about": "These values are gathered from the members' own records, and the series may have further members that aren't given here. A pair of members is compared in the methods that have both. The methods disagree on it if two put it in opposite orders, each by more than any stated margin, and it's otherwise too close to tell if one is within that margin. Signs are counted likewise. A percentage is null where the mean size is within the margin. Agreement between methods doesn't show that they're right.", "quantities": [{"quantity": "the reaction's enthalpy at 298 K, in kJ/mol", "methods_and_checks": ["Single points, in Gaussian bases, on PBE0-D3(BJ) structures, with shared vibrational and spin–orbit terms. CCSD(T) is in a triple-zeta basis, with MP2's correction to quadruple zeta. A member may never have been made. The check that follows covers only the members that are marked as within it. On 16 measured enthalpies of reductive elimination (of H2, CH4, SiH4 or a halogen, mostly from groups 13 and 14), ωB97M-V is off by a mean of 11 kJ/mol (3.7%), and passes the marks that were set beforehand."], "members": [{"member": "GaH2(OtBu) (Z = H)", "ωB97M-V": 57.7, "PBE0-D3(BJ)": 61.6, "r²SCAN-D4": 59.7, "ωB97M(2)": 60.2, "CCSD(T)": 57.0}, {"member": "GaMe2(OtBu) (Z = Me)", "ωB97M-V": 57.6, "PBE0-D3(BJ)": 60.9, "r²SCAN-D4": 58.8, "ωB97M(2)": 59.6, "CCSD(T)": 56.6}, {"member": "GaCl2(OtBu) (Z = Cl)", "ωB97M-V": 62.2, "PBE0-D3(BJ)": 66.1, "r²SCAN-D4": 63.9, "ωB97M(2)": 65.0, "CCSD(T)": 61.2}, {"member": "Ga(OtBu)3 (Z = OtBu, tert-butoxo)", "ωB97M-V": 64.9, "PBE0-D3(BJ)": 67.2, "r²SCAN-D4": 65.9, "ωB97M(2)": 66.8, "CCSD(T)": 63.0}], "agreement": {"margin": 4.0, "all methods": {"on_each_member's_sign": {"agree": 4, "disagree": 0}, "on_each_pair's_order": {"agree": 4, "disagree": 0, "too_close_to_tell": 2}}, "PBE0-D3(BJ) against ωB97M-V": {"on_each_member's_sign": {"agree": 4, "disagree": 0}, "on_each_pair's_order": {"agree": 4, "disagree": 0, "too_close_to_tell": 2}, "mean_difference": 3.35, "mean_absolute_difference_as_percent_of_the_mean_size": 5.5, "mean_absolute_difference_in_changes_between_members_as_percent_of_their_mean_size": 20.5}, "r²SCAN-D4 against ωB97M-V": {"on_each_member's_sign": {"agree": 4, "disagree": 0}, "on_each_pair's_order": {"agree": 4, "disagree": 0, "too_close_to_tell": 2}, "mean_difference": 1.47, "mean_absolute_difference_as_percent_of_the_mean_size": 2.4, "mean_absolute_difference_in_changes_between_members_as_percent_of_their_mean_size": 13.3}, "ωB97M(2) against ωB97M-V": {"on_each_member's_sign": {"agree": 4, "disagree": 0}, "on_each_pair's_order": {"agree": 4, "disagree": 0, "too_close_to_tell": 2}, "mean_difference": 2.3, "mean_absolute_difference_as_percent_of_the_mean_size": 3.8, "mean_absolute_difference_in_changes_between_members_as_percent_of_their_mean_size": 12.1}, "CCSD(T) against ωB97M-V": {"on_each_member's_sign": {"agree": 4, "disagree": 0}, "on_each_pair's_order": {"agree": 4, "disagree": 0, "too_close_to_tell": 2}, "mean_difference": -1.15, "mean_absolute_difference_as_percent_of_the_mean_size": 1.9, "mean_absolute_difference_in_changes_between_members_as_percent_of_their_mean_size": 13.6}}}, {"quantity": "the saddle point's enthalpy over the separate reactants at 298 K, in kJ/mol", "methods_and_checks": ["Single points, in Gaussian bases, on PBE0-D3(BJ) structures, with shared vibrational and spin–orbit terms. CCSD(T) is in a triple-zeta basis, with MP2's correction to quadruple zeta. A member may never have been made. The check that follows covers only the members that are marked as within it. A check on 9 measured activation energies (of β-hydride elimination from alkyls of B, Al and Ga, and of the decay of SiH4, Si2H6 and GeH4) missed its marks, as only 5 gave a saddle in PBE0. With ωB97M-V added for such saddles, 9 of the same cases give one, and ωB97M-V is off by a mean of 10 kJ/mol (6.3%), and most on Si2H6, whose saddle lies under its products. Its changes between like molecules are 83% off, and too few are clear for a verdict."], "members": [{"member": "GaH2(OtBu) (Z = H)", "ωB97M-V": 248.5, "PBE0-D3(BJ)": 239.0, "r²SCAN-D4": 222.3, "ωB97M(2)": 247.9, "CCSD(T)": 253.2}, {"member": "GaMe2(OtBu) (Z = Me)", "ωB97M-V": 251.9, "PBE0-D3(BJ)": 243.2, "r²SCAN-D4": 228.0, "ωB97M(2)": 251.4, "CCSD(T)": 255.3}, {"member": "GaCl2(OtBu) (Z = Cl)", "ωB97M-V": 226.0, "PBE0-D3(BJ)": 217.2, "r²SCAN-D4": 199.6, "ωB97M(2)": 225.9, "CCSD(T)": 232.9}, {"member": "Ga(OtBu)3 (Z = OtBu, tert-butoxo)", "ωB97M-V": 244.6, "PBE0-D3(BJ)": 235.8, "r²SCAN-D4": 219.1, "ωB97M(2)": 244.7, "CCSD(T)": 249.7}], "agreement": {"margin": 4.0, "all methods": {"on_each_member's_sign": {"agree": 4, "disagree": 0}, "on_each_pair's_order": {"agree": 4, "disagree": 0, "too_close_to_tell": 2}}, "PBE0-D3(BJ) against ωB97M-V": {"on_each_member's_sign": {"agree": 4, "disagree": 0}, "on_each_pair's_order": {"agree": 4, "disagree": 0, "too_close_to_tell": 2}, "mean_difference": -8.95, "mean_absolute_difference_as_percent_of_the_mean_size": 3.7, "mean_absolute_difference_in_changes_between_members_as_percent_of_their_mean_size": 2.9}, "r²SCAN-D4 against ωB97M-V": {"on_each_member's_sign": {"agree": 4, "disagree": 0}, "on_each_pair's_order": {"agree": 4, "disagree": 0, "too_close_to_tell": 2}, "mean_difference": -25.5, "mean_absolute_difference_as_percent_of_the_mean_size": 10.5, "mean_absolute_difference_in_changes_between_members_as_percent_of_their_mean_size": 10.0}, "ωB97M(2) against ωB97M-V": {"on_each_member's_sign": {"agree": 4, "disagree": 0}, "on_each_pair's_order": {"agree": 4, "disagree": 0, "too_close_to_tell": 2}, "mean_difference": -0.275, "mean_absolute_difference_as_percent_of_the_mean_size": 0.1, "mean_absolute_difference_in_changes_between_members_as_percent_of_their_mean_size": 3.1}, "CCSD(T) against ωB97M-V": {"on_each_member's_sign": {"agree": 4, "disagree": 0}, "on_each_pair's_order": {"agree": 4, "disagree": 0, "too_close_to_tell": 2}, "mean_difference": 5.02, "mean_absolute_difference_as_percent_of_the_mean_size": 2.1, "mean_absolute_difference_in_changes_between_members_as_percent_of_their_mean_size": 13.4}}}]}